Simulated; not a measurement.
{"title": "Dissociative adsorption, on bare Rh(111): SiMe₃(NMe₂) dissociates at its bond to NMe₂", "sort": "dissociative adsorption", "process": "Steps of this sort occur in an inhibitor's adsorption for area-selective deposition. These molecules and this surface are one of many combinations that were calculated for comparison, and need not be a working process.", "equation": "SiMe₃(NMe₂) → SiMe₃* + NMe₂*", "notation": "A star marks what is bound to the surface. Me is methyl and NMe₂ is dimethylamido.", "surface": "bare Rh(111)", "molecules": ["SiMe₃(NMe₂), (dimethylamino)trimethylsilane (DMATMS)"], "series": [{"series": "on several surfaces: SiMe₃(NMe₂) dissociates at its bond to NMe₂", "what_changes": "the surface", "here": "bare Rh(111)"}, {"series": "on bare Rh(111): SiMe₃L dissociates at its bond to L", "what_changes": "the ligand L", "here": "NMe₂"}], "method": {"slab": "The slab was cut from the bulk crystal, with 4 atomic layers. The lowest 2 are held at the bulk's places. The cell has r²SCAN+rVV10's own lattice constants. For this record DFT relaxed all but the 32 held atoms of the slab's 64 (Rh₆₄), in a periodic cell of 10.71 by 10.71 Å at 120° (0.99 nm²) that is 25 Å high.", "dft": "Plane-wave PAW DFT in our DFT code, with a cutoff of 510 eV (around which the plane waves fade out), a 3×3 mesh of k-points centred on Γ, Gaussian smearing of 0.2 eV and a dipole correction. Each gas is one molecule in a box, at the same cutoff. Structures were converged on r²SCAN+rVV10's own forces, to 0.03 eV/Å unless a doubt says otherwise, by our optimiser, in which a learned potential only chooses the next point. Each energy is then a single point with a search for lower electronic states, magnetic ones included. That search keeps the metal's magnetic order. The values in rev-vdW-DF2 and RPBE are such single points on r²SCAN+rVV10's structures, and not those methods' own minima or saddles. RPBE has no dispersion term, so can put a state that dispersion binds, as it does a large adsorbed molecule, far too high.", "search": "Paths were searched with the potential PET-MAD (PET-MAD-S 1.6, learned from r²SCAN without spin), with D3(BJ) added. From 3 choices of reacting atoms it relaxed 336 poses with the bonds half made, tried to climb from 53 of them to saddles, and drove the bonds from 78 other starts, and found 2 paths, repeats included. The choices were of these sorts: over one Rh atom; with the molecule's Si brought to a Rh atom bonded to nine Rh, and its N to a Rh atom bonded to nine Rh; with only the ligand brought to a Rh atom bonded to nine Rh. A second learned potential made 169 further searches for saddles and relaxed 200 poses of the adsorbed gas. 3 of the lowest paths were then tried in DFT. A path, or another reaction altogether, may exist.", "warnings": "The optimiser's points go through the program's interface for dynamics, which can warn of a trajectory's energy whenever the search jumps to an unrelated structure. A real change of electronic state at a given structure shows against its single point, and is then listed as a doubt."}, "known_errors": ["This sort of step missed our check against measurements. Against 10 barriers from the gas to the dissociation of H₂, CH₄ and NH₃ on elemental metals, derived from experiments, r²SCAN+rVV10 was off by 0.34 eV on average (55% of their mean size), and too low in 9. Of 24 differences over 0.3 eV between those cases, r²SCAN+rVV10 had the right sign in 24, and was off by 0.26 eV (35%) on average. Most of the references are for a rigid face, where ours relaxes. That of H₂ on Ru is on the way in from the gas, where ours is a later saddle. No precursor was checked.", "In 97 random steps of this kind, searched with one potential, a second search with twice the tries found a path more than 0.1 eV lower, or one with no barrier, in 16, where barriers averaged 0.9 eV. Three slower ones hadn't ended, and neither search can find a mechanism that wasn't among its routes.", "On our structures, mostly of non-metals, VASP's single points repeated 133 of r²SCAN+rVV10's barriers to 0.008 eV on average (1% of their mean size), and 159 reaction energies to 0.012 eV (1%). A finer k-mesh moved such values by under 0.01 eV on average (under 1%), and by 0.17 eV at most.", "Energies are electronic ones, extrapolated to no smearing, with no zero-point, thermal or entropy terms and no spin–orbit coupling. They hold for this slab and coverage, and the slab's size wasn't varied for this case."], "doubts": ["Some of these results are doubtful; see the notes after them."], "reacting_bonds": {"where_the_product's_search_began": "with the molecule's Si brought to a Rh atom bonded to nine Rh, and its N to a Rh atom bonded to nine Rh", "bonds_to_break": ["Si65–N79"], "pairs_that_the_search_drew_together": ["Si65–Rh55", "N79–Rh56"]}, "outcome": "No path for this step was found, so the barrier is unknown. One search ended thus: “The search hadn't ended after 142 DFT calculations.” The surface after the step is the product that the potential put first, relaxed by DFT. The lowest product found is another.", "values": [{"quantity": "barrier", "definition": "No path was found.", "eV": null}, {"quantity": "adsorption energy", "definition": "The energy of the adsorbed complex less that of the reactants apart. It's negative where the gas binds, before it reacts. Only places near the reacting sites were searched.", "eV": {"r²SCAN+rVV10": -1.53, "rev-vdW-DF2": -1.17, "RPBE": 0.63}, "agreement": "The slab's 2 methods with dispersion agree on the sign, and span 0.36 eV, or 24% of r²SCAN+rVV10's value. RPBE, without dispersion, has the opposite sign to r²SCAN+rVV10."}, {"quantity": "reaction energy", "definition": "The energy of the surface after the step less that of the reactants apart. It's negative where the step releases energy.", "eV": {"r²SCAN+rVV10": -1.86, "rev-vdW-DF2": -1.5, "RPBE": 0.46}, "agreement": "The slab's 2 methods with dispersion agree on the sign, and span 0.36 eV, or 19% of r²SCAN+rVV10's value. RPBE, without dispersion, has the opposite sign to r²SCAN+rVV10."}, {"quantity": "reaction energy to the lowest product found", "definition": "The same equation's energy, to the lowest product of a separate search over sites and conformers, which a learned potential proposed and DFT relaxed. No path to that product was calculated. This case's series take this value. Its route or site, before it relaxed: with only the ligand brought to a Rh atom bonded to nine Rh. In it Si65 is bonded to C66, C74, C70 and Rh49; N79 is bonded to C78, C80, Rh55 and Rh60.", "eV": {"r²SCAN+rVV10": -1.93, "rev-vdW-DF2": -1.56, "RPBE": 0.33}, "agreement": "The slab's 2 methods with dispersion agree on the sign, and span 0.37 eV, or 19% of r²SCAN+rVV10's value. RPBE, without dispersion, has the opposite sign to r²SCAN+rVV10."}], "notes": ["In rev-vdW-DF2 the atoms' moments differ much from r²SCAN+rVV10's in the surface before the step, the adsorbed complex and the surface after the step.", "In RPBE the atoms' moments differ much from r²SCAN+rVV10's in the surface before the step, the adsorbed complex and the surface after the step."], "states": {"about": "All of these are r²SCAN+rVV10's, unless a key names another method. An atom's number is its place in the cell, and a bonded neighbour is any atom within about 1.3 times the sum of the covalent radii, which at a saddle can be a mere contact. Energies count from the surface before the step, with any arriving gas far away. Atoms' moments are Hirshfeld's. Where a molecule has no bound empty level, its LUMO is a state of its box. A d band's centre is taken from 10 eV below the Fermi level to 5 eV above. The dipole is the whole cell's, and is positive where its positive end is on top.", "in_order": [{"state": "the surface before the step", "is": "a minimum", "bonded_neighbours_Å": {"Rh55": "9 Rh at 2.66 to 2.68", "Rh56": "9 Rh at 2.66 to 2.68"}, "bader_charges_e": {"Rh55": -0.05, "Rh56": -0.05}, "moments_muB": {"cell": 0.5, "Rh55": -0.46, "Rh56": -0.46}, "work_function_eV": 5.22, "d_band_centres_from_the_fermi_level_eV": {"Rh55": -1.95, "Rh56": -1.95}, "cell's_moment_by_method_muB": {"r²SCAN+rVV10": 0.5, "rev-vdW-DF2": 0.0, "RPBE": 0.0}, "dipole_e_Å": 0.01}, {"state": "the arriving gas", "is": "a molecule of SiC₅H₁₅N", "lengths_Å": {"Si65–N79": 1.73}, "bonded_neighbours_Å": {"Si65": "N79 1.73, C70 1.87, C66 1.87, C74 1.88", "N79": "C80 1.45, C78 1.45, Si65 1.73"}, "bader_charges_e": {"Si65": 3.02, "N79": -1.51}, "homo_lumo_gap_eV": {"r²SCAN+rVV10": 4.76}}, {"state": "the adsorbed complex", "is": "a minimum off the path, the lowest that was found with the gas whole, which may lie at another site", "energy_eV": -1.53, "lengths_Å": {"Si65–N79": 1.83, "N79–Rh55": 2.25, "H73–Rh50": 2.25}, "bonded_neighbours_Å": {"Rh50": "9 Rh at 2.64 to 2.70", "Rh55": "N79 2.25, 9 Rh at 2.70 to 2.80", "Si65": "N79 1.83, C70 1.86, C66 1.86, C74 1.88", "H73": "C70 1.10", "N79": "C80 1.48, C78 1.48, Si65 1.83, Rh55 2.25"}, "bader_charges_e": {"Rh50": -0.04, "Rh55": 0.09, "Si65": 2.98, "H73": 0.02, "N79": -1.36, "sum over the atoms from the gas": 0.11}, "moments_muB": {"cell": 0.83, "Rh50": -0.41, "Rh55": -0.16, "Si65": 0.0, "H73": -0.01, "N79": 0.0}, "work_function_eV": 3.68, "dipole_e_Å": 0.85, "other_bonds_since_the_reactants": "Rh55–N79 formed"}, {"state": "the surface after the step", "is": "a minimum", "energy_eV": -1.86, "lengths_Å": {"Si65–N79": 4.6, "Si65–Rh55": 3.25, "N79–Rh56": 2.08}, "bonded_neighbours_Å": {"Rh55": "9 Rh at 2.63 to 2.70", "Rh56": "N79 2.08, 9 Rh at 2.61 to 2.75", "Si65": "C70 1.89, C66 1.89, C74 1.90, Rh54 2.36", "N79": "C80 1.46, C78 1.47, Rh56 2.08, Rh53 2.11"}, "bader_charges_e": {"Rh55": 0.0, "Rh56": 0.13, "Si65": 2.55, "N79": -0.97, "sum over the atoms from the gas": 0.14}, "moments_muB": {"cell": 1.59, "Rh55": -0.4, "Rh56": -0.14, "Si65": 0.0, "N79": 0.01}, "work_function_eV": 4.19, "cell's_moment_by_method_muB": {"r²SCAN+rVV10": 1.6, "rev-vdW-DF2": 0.0, "RPBE": 0.0}, "dipole_e_Å": 0.57, "other_bonds_since_the_reactants": "Rh53–N79 and Rh54–Si65 formed"}]}, "structures": {"about": "Positions in Å of the reacting groups and the atoms that hold them, with the vacuum along +z. The slab is periodic in its plane, so two bonded atoms may be printed a cell apart. The minima and saddles are r²SCAN+rVV10's.", "the surface before the step": "Rh53 8.04 -3.09 12.50; Rh54 6.70 -0.77 12.50; Rh55 5.36 1.55 12.50; Rh56 4.02 3.87 12.50", "the surface after the step": "Rh53 8.04 -3.13 12.65; Rh54 6.69 -0.75 12.58; Rh55 5.35 1.57 12.52; Rh56 3.99 3.89 12.60; Si65 6.46 -0.35 14.90; C66 5.44 -1.74 15.68; H67 4.38 -1.62 15.43; H68 5.74 -2.73 15.32; H69 5.54 -1.72 16.77; C70 8.17 -0.31 15.70; H71 8.81 -1.12 15.35; H72 8.08 -0.38 16.79; H73 8.68 0.63 15.46; C74 5.63 1.24 15.50; H75 6.19 2.14 15.22; H76 5.58 1.19 16.59; H77 4.60 1.35 15.14; C78 7.76 -4.93 15.13; N79 8.74 -4.30 14.26; C80 9.82 -3.79 15.12; H81 6.87 -5.30 14.58; H82 7.39 -4.21 15.88; H83 8.21 -5.79 15.65; H84 10.56 -3.19 14.56; H85 10.35 -4.63 15.59; H86 9.40 -3.15 15.90"}, "notes_on_the_results": {"doubts": ["In r²SCAN+rVV10 this slab is slightly lower with weak magnetic moments, which are probably an artefact of the functional."]}, "run_times": ["search for the step's paths with the learned potential PET-MAD and D3(BJ), 2 runs (86 atoms): 8,519 to 8,717 s each on 16 vCPUs (AMD EPYC).", "first guesses at the step's saddles with the learned potential PET-MAD and D3(BJ), 2 runs (86 atoms): 473 to 584 s each on 16 vCPUs (AMD EPYC).", "searches for saddles and their ends with a learned potential, and not DFT, 6 runs (86 atoms): 11 to 445 s each on one shared H100.", "turning groups about their bonds, with no energies, 2 runs: 2 to 3 s each on 4 vCPUs (AMD EPYC, Intel Xeon).", "relaxations with a learned potential, and not DFT, 3 runs (86 atoms): 31 to 74 s each on one shared H100.", "checks of the proposed structures with the learned potential PET-MAD and D3(BJ), 3 runs (86 atoms): 14 to 117 s each on 8 vCPUs (AMD EPYC).", "r²SCAN+rVV10 relaxation in our DFT code, with the learned potential PET-MAD choosing the steps, 13 runs (64 to 86 atoms): 170 to 1,787 s each on 16 vCPUs (AMD EPYC, Intel Xeon).", "r²SCAN+rVV10 single point in our DFT code, with a search for lower electronic states, 13 runs (64 to 86 atoms): 415 to 2,194 s each on 16 vCPUs (AMD EPYC, Intel Xeon).", "r²SCAN+rVV10 relaxation of a molecule in our DFT code, with the learned potential PET-MAD choosing the steps (22 atoms): 36 s on 8 vCPUs (AMD EPYC).", "r²SCAN+rVV10 single point of a molecule in our DFT code, with a search for lower electronic states (22 atoms): 35 s on 8 vCPUs (AMD EPYC).", "r²SCAN+rVV10 search for saddles and their ends in our DFT code, with the learned potential PET-MAD choosing the steps, 2 runs (86 atoms): 3,070 to 54,080 s each on 16 vCPUs (AMD EPYC, Intel Xeon).", "search for the lowest product with the learned potential PET-MAD and D3(BJ) (86 atoms): 645 s on 16 vCPUs (AMD EPYC).", "rev-vdW-DF2 single point in our DFT code, with a search for lower electronic states, 5 runs (64 to 86 atoms): 252 to 469 s each on 16 vCPUs (AMD EPYC, Intel Xeon).", "RPBE single point in our DFT code, with a search for lower electronic states, 5 runs (64 to 86 atoms): 229 to 547 s each on 16 vCPUs (AMD EPYC, Intel Xeon, Intel Xeon 6975P-C).", "rev-vdW-DF2 single point of a molecule in our DFT code, with a search for lower electronic states (22 atoms): 20 s on 8 vCPUs (AMD EPYC).", "RPBE single point of a molecule in our DFT code, with a search for lower electronic states (22 atoms): 12 s on 8 vCPUs (AMD EPYC).", "r²SCAN+rVV10 force constants by finite differences in our DFT code, 4 runs (64 to 86 atoms): 1,072 to 4,290 s each on 16 vCPUs (AMD EPYC).", "r²SCAN+rVV10 force constants by finite differences in our DFT code (22 atoms): 260 s on 8 vCPUs (AMD EPYC)."]}